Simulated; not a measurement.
{"formula": "Li2TaNbO6", "space_group": "R3", "property": "large polarons", "method": {"name": "r²SCAN, by Fröhlich's model and Feynman's solution of it, from the band masses, the Born charges and the vibrations at Γ", "program": "dft", "known_error": "In our tests on six simple semiconductors and halides, the electrons' coupling lay within 20% of the value that follows from measurements in five (listed by Devreese, arXiv:cond-mat/0004497) and was half of it in CuCl (whose measured phonon we took from memory), and holes, edges of d or f bands and compounds of Pb, Bi or Po weren't tested."}, "notes": ["Spin–orbit coupling is left out. Where the edge is made of the p, d or f levels of Ta, it can change a mass severalfold, and the other values change with the mass.", "Masses are in electron masses, at the polar phonons' energy from each band edge, and α is the Fröhlich coupling. The model leaves out short-range forces, which can trap a carrier whatever its α.", "Here k is in the reciprocal vectors of the cell that is given.", "The remaining notes are on the crystal's structure and ground state.", "In a wide-gap oxide of Ti, V, Nb, Ta, Mo or W, the gap in r²SCAN is typically 0 to 15% below the measured edge of absorption, by our tests."], "values": {"electron_frohlich_coupling": null, "electron_polaron_binding_meV": null, "electron_polaron_mass_m_e": null, "hole_frohlich_coupling": 3.61, "hole_polaron_binding_meV": 320, "hole_polaron_mass_m_e": 5.2, "mean_longitudinal_polar_phonon_meV": 84}, "structure": {"cell": {"a": 5.136, "c": 13.84}, "sites": [["Li", "3a", 0, 0, 0], ["Li", "3a", 0, 0, 0.4965], ["Ta", "3a", 0, 0, 0.7152], ["Nb", "3a", 0, 0, 0.2159], ["O", "9b", 0.0456, 0.3437, 0.7814], ["O", "9b", 0.0466, 0.7029, 0.2817]], "relaxed_in": "r²SCAN", "starting_structure": "an ordered model of a disordered alloy, made by putting other elements into a structure from the Materials Project or the Crystallography Open Database and relaxing it with the learned potential PET-OMat"}, "ground_state": {"method": "r²SCAN", "program": "dft", "energy_above_hull_meV_per_atom": 2, "magnetic_order": "none"}, "notes_on_the_results": {"notes": ["ε∞ is 4.79 and ε₀ is 36.9, and 1/ε∞ − 1/ε₀, as a mean over directions, is 0.181. The longitudinal polar modes that screen most lie between 52 and 106 meV.", "Electrons, at a point near k = (0.12, −0.08, 0.19): the conductivity mass is 2.1, and α uses ⟨√m⟩² = 2.9. Summed over the polar modes, α is 4.05, and with a mean phonon of 84 meV the length √(ħ/2mω) is 3.9 Å. The polaron is bound by 361 meV, and its mass is 11. With the band's anisotropy, the coupling is taken to add to the polaron's mass as α = 5.44 would in a round band. By direction and band, the masses run from about 0.84 to 10 or more, so one mass stands for them only roughly. So heavy a carrier, with so short a length, may really be a small polaron, which this model doesn't describe. None of these numbers for the electrons counts as a value, since in r²SCAN another valley at a point near k = (0.18, 0.39, 0.93), or a flat stretch of the band, lies within 0.05 eV of their edge, and the model leaves that out.", "Holes, at a point near k = (0, 0, 0.5): the conductivity mass is 2.3, and α uses ⟨√m⟩² = 2.4. Summed over the polar modes, α is 3.61, and with a mean phonon of 84 meV the length √(ħ/2mω) is 4.4 Å. The polaron is bound by 320 meV, and its mass is 5.2. So heavy a carrier, with so short a length, may really be a small polaron, which this model doesn't describe. Another valley at a point near k = (0.2, 0.17, 0.01), 0.08 eV further from the gap, is left out."]}, "run_times": {"this_property": ["r²SCAN DFPT Γ-point phonons, permittivity and Born charges with their ground state (10 atoms, 98 k-points, 98-point k-mesh for the density and further k-points of its own for the field's response): 14 s on 16 vCPUs (AMD EPYC).", "r²SCAN single point with band energies (10 atoms, 98 k-points, bands at 393 k-points): 13 s on 16 vCPUs (AMD EPYC).", "r²SCAN single point with band energies, 7 runs (10 atoms, 98 k-points): from 4 s (bands at 1 k-point) to 12 s (bands at 134 k-points) on 4 vCPUs (AMD EPYC), summing to 42 s.", "Together these used 10 vCPU-minutes."]}}